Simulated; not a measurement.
{"formula": "Sc4SiPTe2", "space_group": "P2/m", "property": "Bader charges", "method": {"name": "r²SCAN, with Bader's analysis of the density", "program": "our DFT code", "known_error": "In our tests on over 100 crystals, our DFT code's and VASP's mean charges of an element differed by 0.01 e in the median, and by about 0.3 e at most, in perchlorates, where our DFT code's match a calculation with all the electrons."}, "notes": ["A Bader charge is not an oxidation state: in a salt it's usually smaller, and in an alloy it also counts how the atoms share the space.", "Our own script averages the atoms' charges, and gives any maximum of the density on a bond between two like atoms of a non-metal or metalloid to those atoms.", "Electrons between the atoms, as in an electride, count as an atom's unless the density has a maximum there.", "The values leave out spin–orbit coupling."], "structure": {"cell": {"a": 6.852, "b": 3.949, "c": 7.032, "beta": 108.86}, "sites": [["Sc", "2m", 0.2639, 0, 0.79], ["Sc", "2n", 0.2387, 0.5, 0.2137], ["Si", "1a", 0, 0, 0], ["P", "1e", 0.5, 0.5, 0], ["Te", "1f", 0, 0.5, 0.5], ["Te", "1g", 0.5, 0, 0.5]], "relaxed_in": "r²SCAN", "starting_structure": "a calculated one from the Alexandria database"}, "values": {"mean_charges_e": {"Sc": 1.62, "Si": -1.97, "P": -1.9, "Te": -1.3}, "mean_basin_volumes_Å3": {"Sc": 11.7, "Si": 31.1, "P": 29.6, "Te": 36.4}}, "ground_state": {"method": "r²SCAN", "program": "our DFT code", "energy_above_hull_meV_per_atom": 31, "magnetic_order": "none"}, "run_times": {"this_property": ["Our DFT code, r²SCAN single point with Bader charges (8 atoms, 480 k-points): 9 s on 16 vCPUs (AMD EPYC)."]}}